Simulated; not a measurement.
{"formula": "MgZnSe2", "space_group": "P-4m2", "property": "infrared spectrum", "method": {"name": "r²SCAN+rVV10, from the harmonic vibrations at Γ and the Born charges, with the response to a field in r²SCAN", "program": "dft", "known_error": "In our tests of r²SCAN on 200 measured infrared and Raman lines of 41 crystals, half of the frequencies were within 1.6% and nine in ten within 7%, soft ones worst, but no intensity was compared with a measurement."}, "notes": ["By symmetry, the optical modes are A1, seen in Raman spectra alone; and 2B2 + 3E, seen in both Raman and infrared spectra.", "The lines are at their harmonic, transverse frequencies. Stability away from Γ wasn't calculated. Intensities are areas, averaged over directions and for a mole of the formula as it's written. A relative one has the largest as 100, and is null where symmetry forbids the line. Brackets give the direction of the field that is absorbed. Only the main shares of the kinetic energy are given. A line with no motion named may still stretch bonds.", "The remaining notes are on the crystal's structure and ground state.", "The gap in r²SCAN+rVV10 is typically 20 to 30% too narrow, by our tests."], "caution": "The crystal's structure or ground state is in some doubt; see the notes after the results.", "values": {"infrared_active_lines": 5, "strongest_line_cm-1": 285, "its_intensity_km_per_mol": 342, "total_intensity_km_per_mol": 919, "highest_polar_longitudinal_frequency_cm-1": 351, "lines": [{"frequency_cm-1": 74, "symmetry": "E (⊥ c)", "relative_intensity": 0, "raman_active": true, "kinetic_energy": "Se 58%, Zn 27%, Mg 15%"}, {"frequency_cm-1": 186, "symmetry": "A1", "relative_intensity": null, "raman_active": true, "kinetic_energy": "Se 100%"}, {"frequency_cm-1": 198, "symmetry": "E (⊥ c)", "relative_intensity": 71, "raman_active": true, "kinetic_energy": "Se 54%, Zn 46%", "motion": "stretches Zn–Se"}, {"frequency_cm-1": 199, "symmetry": "B2 (∥ c)", "relative_intensity": 32, "raman_active": true, "kinetic_energy": "Zn 72%, Se 28%", "motion": "stretches Zn–Se"}, {"frequency_cm-1": 285, "symmetry": "E (⊥ c)", "relative_intensity": 100, "raman_active": true, "kinetic_energy": "Mg 75%, Se 25%", "motion": "stretches Mg–Se"}, {"frequency_cm-1": 311, "symmetry": "B2 (∥ c)", "relative_intensity": 65, "raman_active": true, "kinetic_energy": "Mg 90%", "motion": "stretches Mg–Se"}]}, "structure": {"cell": {"a": 4.08, "c": 5.817}, "sites": [["Mg", "1a", 0, 0, 0], ["Zn", "1c", 0.5, 0.5, 0.5], ["Se", "2g", 0, 0.5, 0.2629]], "relaxed_in": "r²SCAN+rVV10", "starting_structure": "an ordered model of a disordered alloy, made by putting other elements into a structure from the Materials Project or the Crystallography Open Database and relaxing it with the learned potential PET-OMat"}, "ground_state": {"method": "r²SCAN+rVV10", "program": "dft", "energy_above_hull_meV_per_atom": 30, "magnetic_order": "none"}, "notes_on_the_results": {"notes": ["The Born charges, as means over directions and each element's atoms, are 1.90 for Mg, 2.04 for Zn and −1.97 for Se.", "The remaining notes are on the crystal's structure and ground state.", "Another structure of this formula, one from Alexandria in space group Pna2_1, lies 6 meV per atom below the crystal."]}, "run_times": {"this_property": ["r²SCAN+rVV10 finite-difference Γ-point phonons with their ground state (4 atoms, 150 k-points): 28 s on 4 vCPUs (AMD EPYC).", "r²SCAN DFPT permittivity and Born charges with their ground state (4 atoms, 150 k-points, further k-points of its own for the field's response): 29 s on 4 vCPUs (AMD EPYC).", "Together these used 3.8 vCPU-minutes."]}}